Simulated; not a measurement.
{"formula": "GeS2F12", "space_group": "Pnnm", "property": "Bader charges", "method": {"name": "r²SCAN+rVV10, with Bader's analysis of the density", "program": "our DFT code", "known_error": "In our tests on over 100 crystals, our DFT code's and VASP's mean charges of an element differed by 0.01 e in the median, and by about 0.3 e at most, in perchlorates, where our DFT code's match a calculation with all the electrons."}, "notes": ["A Bader charge is not an oxidation state: in a salt it's usually smaller, and in an alloy it also counts how the atoms share the space.", "Our own script averages the atoms' charges, and gives any maximum of the density on a bond between two like atoms of a non-metal or metalloid to those atoms.", "The remaining notes are on the crystal's structure and ground state.", "In a crystal of molecules, the gap in r²SCAN+rVV10 was typically 35 to 45% narrower than by G₀W₀ in our tests."], "values": {"mean_charges_e": {"Ge": 2.8, "S": 2.81, "F": -0.7}, "mean_basin_volumes_Å3": {"Ge": 5.4, "S": 8.7, "F": 14.4}}, "structure": {"cell": {"a": 7.355, "b": 9.301, "c": 6.091}, "sites": [["Ge", "2a", 0, 0, 0], ["S", "4g", 0.4173, 0.2609, 0], ["F", "4g", 0.1309, 0.1643, 0], ["F", "4g", 0.3883, 0.6757, 0], ["F", "8h", 0.0476, 0.6527, 0.3126], ["F", "8h", 0.1454, 0.9252, 0.2085]], "relaxed_in": "r²SCAN+rVV10", "starting_structure": "a calculated one from the Materials Project"}, "ground_state": {"method": "r²SCAN+rVV10", "program": "our DFT code", "energy_above_hull_meV_per_atom": 0, "magnetic_order": "none"}, "notes_on_the_results": {"notes": ["The basins leave out 6% of the cell, where the density is under 0.001 electrons per bohr³."]}, "run_times": {"this_property": ["Our DFT code, r²SCAN+rVV10 single point with Bader charges (30 atoms, 96 k-points): 18 s on 16 vCPUs (Intel Xeon)."]}}